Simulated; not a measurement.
{"formula": "SrP5", "space_group": "P2_1", "property": "band gap", "method": {"name": "HSE06, without phonons or spin–orbit coupling, but for the values that name the coupling", "program": "dft", "known_error": "In our tests on 150 semiconductors to which it gave 1 to 4 eV, HSE06 missed the measured gap by 0.3 eV on average, and was up to about 1 eV too narrow in ionic ones."}, "notes": ["HSE06's band edges were sought on its k-mesh, at points where the ground state's bands lie at or near their edges, and where its own levels pointed to a narrower gap. So a place that symmetry doesn't fix is usually taken from those bands, and is only rough.", "Coordinates of k are in the reciprocal axes of the conventional cell."], "values": {"band_gap_eV": 1.09, "gap_type": "indirect", "valence_top_at": "near k = (0.19, 0, −0.51)", "conduction_bottom_at": "near k = (0.43, 0, −0.25)", "least_direct_gap_eV": 1.21, "least_direct_gap_at": "near k = (0.39, 0, −0.26)", "band_gap_with_spin_orbit_eV": 1.09}, "structure": {"cell": {"a": 5.68, "b": 16.725, "c": 6.023, "beta": 103.34}, "sites": [["Sr", "2a", 0.0559, 0, -0.0093], ["Sr", "2a", 0.4009, 0.77, 0.9748], ["P", "2a", 0.1009, 0.1333, 0.3414], ["P", "2a", 0.1502, 0.8582, 0.3345], ["P", "2a", 0.1598, 0.2574, 0.2699], ["P", "2a", 0.1969, 0.3227, 0.5922], ["P", "2a", 0.2855, 0.623, 0.6565], ["P", "2a", 0.2958, 0.4384, 0.4621], ["P", "2a", 0.322, 0.6253, 0.2986], ["P", "2a", 0.3214, 0.0797, 0.664], ["P", "2a", 0.3433, 0.9266, 0.6233], ["P", "2a", 0.3812, 0.5024, 0.7855]], "relaxed_in": "r²SCAN", "starting_structure": "a calculated one from the Open Quantum Materials Database"}, "ground_state": {"method": "r²SCAN", "program": "dft", "energy_above_hull_meV_per_atom": 55, "band_gap_eV": 0.72, "magnetic_order": "none"}, "notes_on_the_results": {"notes": ["Spin–orbit coupling doesn't change the gap in r²SCAN on this structure, and so is taken not to change HSE06's."]}, "run_times": {"this_property": ["HSE06 single point with band energies (24 atoms, 30 k-points, bands at 10 k-points): 37 s on 32 vCPUs (AMD EPYC).", "r²SCAN+SOC single point with band energies (24 atoms, 30 k-points, with a search for the band edges over many further k-points): 2.0 min on 16 vCPUs (AMD EPYC).", "Together these used 51 vCPU-minutes.", "Of these, the runs added for a study of the band edges with spin–orbit coupling (methods run: r²SCAN+SOC) used 31 vCPU-minutes.", "A calculation may also rest on runs that weren't added for it."]}}